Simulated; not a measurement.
{"formula": "Rb2SrOs2O7", "space_group": "I4/mmm", "property": "magnetic ordering temperature, exchange couplings and magnons", "method": {"name": "r²SCAN linear response, with a classical Monte Carlo", "program": "The DFT code and UppASD 6.0.2", "known_error": "On insulators it came within a fifth of the measured ordering temperature for 10 of 16 in our first test, but within a quarter for only 3 of 11 in a second, where it gave 0.5 to 5 times the measured one."}, "notes": ["The spins are turned slightly, with all the electrons free to relax, and the energy is mapped on E = −Σ J e·e over pairs of unit vectors, so a positive J favours parallel spins.", "The response is on a k-mesh of 72 points, with 252 empty bands and a smearing of 0.05 eV.", "Moments on 4d and 5d elements, here Os, often shrink when they're turned far, which this model leaves out. Of the insulators on which we first tested this response against measurement, only one had such spins.", "The Curie–Weiss temperature is much rougher than an ordering temperature, and can have the wrong sign where couplings compete.", "A coupling's neighbours are the number of such pairs that an atom of its first site has, on average.", "With the same couplings, quantum spins S would have mean-field and Curie–Weiss temperatures (S + 1)/S times as large as these classical ones.", "An element's sites are numbered as they come in the structure.", "The values leave out spin–orbit coupling.", "The remaining notes are on the crystal's structure and ground state.", "With spin–orbit coupling a gap in r²SCAN is usually too narrow, so it needn't be nearer the real one than the gap without.", "The magnetic orders were compared without spin–orbit coupling, which is strong on Os, and can change which is lowest.", "r²SCAN can choose the wrong magnetic order, or give one to a crystal that really has none."], "caution": "Some of these results are doubtful; see the notes after them.", "structure": {"cell": {"a": 3.92, "c": 22.241}, "sites": [["Rb", "4e", 0, 0, 0.1914], ["Sr", "2a", 0, 0, 0], ["Os", "4e", 0, 0, 0.4083], ["O", "2b", 0, 0, 0.5], ["O", "4e", 0, 0, 0.3246], ["O", "8g", 0, 0.5, 0.0854]], "relaxed_in": "r²SCAN", "starting_structure": "a calculated one from the Open Quantum Materials Database"}, "values": {"neel_temperature_K": 405, "mean_field_temperature_K": 707, "curie_weiss_temperature_K": -616, "model_keeps_the_order": true, "magnon_bandwidth_meV": 172, "fastest_magnon_speed_km_per_s": 60, "mean_spins_with_what_they_induce_μB": {"Os": 2.42}, "chief_couplings": [{"pair": "Os–Os", "distance_Å": 3.92, "neighbours": 4, "spins": "opposed", "J_meV": -32.4}, {"pair": "Os–Os", "distance_Å": 4.08, "neighbours": 1, "spins": "opposed", "J_meV": -32.3}, {"pair": "Os–Os", "distance_Å": 5.54, "neighbours": 4, "spins": "parallel", "J_meV": 4.6}, {"pair": "Os–Os", "distance_Å": 5.66, "neighbours": 4, "spins": "parallel", "J_meV": 1.4}, {"pair": "Os–Os", "distance_Å": 7.57, "neighbours": 4, "spins": "half opposed", "J_meV": 0.01}, {"pair": "Os–Os", "distance_Å": 7.84, "neighbours": 4, "spins": "parallel", "J_meV": -3.3}, {"pair": "Os–Os", "distance_Å": 8.77, "neighbours": 8, "spins": "opposed", "J_meV": -1.2}]}, "ground_state": {"method": "r²SCAN", "program": "dft", "energy_above_hull_meV_per_atom": 12, "magnetic_order": "antiferromagnetic"}, "notes_on_the_results": {"notes": ["In this calculation it is an insulator. The moment on O2 (0.31 μB) counts as induced, and not as a spin.", "All of one atom's couplings add up to: Os +183 meV. In such a sum each counts as positive where it favours this order. The model fades them out between 7 and 14 Å, and each sum is of the faded ones, though the chief couplings are given whole. In the model, parallel spins lie 171 meV per spin above this order, with the structure held.", "In the model this order is stable against every small turn, so no spiral, canting or other order lies lower.", "In one direction its order has next to no stiffness, since its layers or chains are hardly coupled or since couplings cancel, and a lone layer or chain of such spins never quite orders. So the Monte Carlo's figure is only an estimate: the temperature at which the order spreads across the finite sample that was simulated, or across one of its layers. Whether and where the real crystal orders would depend on its anisotropy and on quantum fluctuations, which are left out.", "The magnons are from linear spin-wave theory without anisotropy. The long waves' speed in the slowest direction couldn't be settled.", "The remaining notes are on the crystal's structure and ground state.", "Without a U, the gap in r²SCAN of a compound with moments on an open d shell can be several times too narrow."]}, "run_times": {"this_property": ["r²SCAN single point (24 atoms, 48 k-points, spin-polarised, light settings): 26 s on 4 vCPUs (Intel Xeon).", "r²SCAN single point with exchange couplings (24 atoms, 72 k-points, spin-polarised): 9.1 min on 16 vCPUs (Intel Xeon).", "UppASD, classical Heisenberg Monte Carlo temperature scan with the model's ground state and spin waves (4 spins and 274 couplings per cell, supercells of some thousands of spins): 61 s on 16 vCPUs (AMD EPYC).", "Together these used 2.7 vCPU-hours."]}}